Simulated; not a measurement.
{"formula": "CuPtIrS4", "space_group": "Imma", "property": "band gap", "method": {"name": "HSE06, without phonons or spin–orbit coupling, but for the values that name the coupling", "program": "dft", "known_error": "In our tests on nine compounds of Pd, Pt or Ir without moments, none an oxide, fluoride or chloride, HSE06 missed the measured gap by 0.3 eV on average, either way."}, "notes": ["In our tests on eight semiconductors of Ru or Ir, HSE06's gaps were 0.3 eV wider than measured on average, and r²SCAN's were the nearer in six.", "The change that spin–orbit coupling makes to the gap is from HSE06 made self-consistent with it.", "Coordinates of k are in the reciprocal axes of the conventional cell."], "structure": {"cell": {"a": 7.013, "b": 7.018, "c": 9.905}, "sites": [["Cu", "4e", 0, 0.25, 0.6224], ["Pt", "4c", 0.25, 0.25, 0.25], ["Ir", "4a", 0, 0, 0], ["S", "8h", 0, 0.0183, 0.2387], ["S", "8i", 0.2273, 0.25, 0.0086]], "relaxed_in": "r²SCAN", "starting_structure": "a calculated one from the Alexandria database"}, "values": {"band_gap_eV": 0.92, "gap_type": "direct", "valence_top_at": "zone-boundary point k = (0, 0, 1)", "conduction_bottom_at": "zone-boundary point k = (0, 0, 1)", "least_direct_gap_eV": 0.92, "band_gap_with_spin_orbit_eV": 0.93, "least_direct_gap_with_spin_orbit_eV": 0.93}, "ground_state": {"method": "r²SCAN", "program": "dft", "energy_above_hull_meV_per_atom": 0, "band_gap_eV": 0.3, "band_gap_with_spin_orbit_eV": 0.3, "magnetic_order": "none"}, "notes_on_the_results": {"notes": ["The coupling changes the ground state's gap by at most a third, and on average narrows its direct gaps by under a third of the least one, so the bands are taken not to be inverted by it."]}, "run_times": {"this_property": ["HSE06 single point with band energies, 6 runs (14 atoms): from 14 s (3×3×3 k-mesh, bands at 4 k-points) to 30 s (4×4×4 k-mesh, bands at 4 k-points) on 16 vCPUs (AMD EPYC), summing to 2.2 min.", "HSE06 single point, 3 runs (14 atoms): from 14 s (3×3×3 k-mesh) to 22 s (4×4×4 k-mesh) on 16 vCPUs (AMD EPYC), summing to 50 s.", "HSE06+SOC single point (14 atoms, 48 k-points): 2.4 min on 16 vCPUs (AMD EPYC).", "HSE06+SOC single point with band energies (14 atoms, 48 k-points, bands at 4 k-points): 1.7 min on 32 vCPUs (AMD EPYC).", "Together these used 2.4 vCPU-hours."]}}